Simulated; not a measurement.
{"formula": "Cs2PaPuS4", "space_group": "P2/m", "property": "electric field gradients and quadrupole couplings", "method": {"name": "r²SCAN+rVV10", "program": "dft", "known_error": "In our tests on 74 crystals, none a known magnet or with a U, 83 quadrupole couplings lay typically 10% from the measured ones, but small ones can be far off, and in four salts with nearly degenerate d orbitals Fe's Mössbauer splittings were mostly 1.6 to 3 times too large."}, "notes": ["The gradients are for atoms at rest. Vzz is the tensor's principal value of largest size. A coupling is the size of eQVzz/h, for the isotope's tabulated quadrupole moment Q (Stone, IAEA, INDC(NDS)-0833, 2021). A site's number counts its element's sites in the structure's order.", "Spin–orbit coupling is left out, which can move the gradients at and beside Pa and Pu. In our tests it moved some heavy elements' by next to nothing, and Bi's in Bi₂Se₃ by over half.", "The gradients are those of the magnetic state, whose order, uneven filling of the orbitals or slight distortion can give a site a gradient or an asymmetry that the structure's symmetry forbids. Where it makes a site's atoms differ, the largest is given. An NQR line leaves out the hyperfine field of that order, which would split it.", "The remaining notes are on the crystal's structure and ground state.", "Few compounds of Pa have been made, so a missing competing phase is likelier than usual.", "A partly filled 5f shell has several states in r²SCAN, and a calculation can end in one that is up to 0.1 eV per atom above the lowest, with another gap and another ranking of the magnetic orders.", "The ground state's moments on protactinium and plutonium are the spins alone, without the orbital moments that spin–orbit coupling brings. The real moments on protactinium and plutonium, and their order, may be quite different, or they may vanish.", "r²SCAN puts the filled 5f levels of protactinium and plutonium too high and the empty ones too low, which can close a gap, and then makes its magnetic order unreliable.", "r²SCAN+rVV10 can give a metal moments that are too large, or that the real one lacks, and can choose the wrong order."], "caution": "Some of these results are doubtful; see the notes after them.", "structure": {"cell": {"a": 7.169, "b": 4.078, "c": 8.398, "beta": 106.05}, "sites": [["Cs", "1a", 0, 0, 0], ["Cs", "1e", 0.5, 0.5, 0], ["Pa", "1f", 0, 0.5, 0.5], ["Pu", "1g", 0.5, 0, 0.5], ["S", "2m", 0.2219, 0, 0.6866], ["S", "2n", 0.26, 0.5, 0.3143]], "relaxed_in": "r²SCAN+rVV10", "starting_structure": "a calculated one from the Alexandria database"}, "values": {"sites": {"Cs1": {"Vzz_1e21_V_per_m2": -17.4, "asymmetry": 0.09, "isotope": "133Cs", "quadrupole_coupling_size_MHz": 1.44, "highest_NQR_line_MHz": 0.309}, "Cs2": {"Vzz_1e21_V_per_m2": -15.6, "asymmetry": 0.07, "isotope": "133Cs", "quadrupole_coupling_size_MHz": 1.3, "highest_NQR_line_MHz": 0.278}, "Pa": {"Vzz_1e21_V_per_m2": null}, "Pu": {"Vzz_1e21_V_per_m2": null}, "S1": {"Vzz_1e21_V_per_m2": -0.35, "asymmetry": 0.53, "Vzz_axis": "at 48° to its shortest bond (to Pa)", "isotope": "33S", "quadrupole_coupling_size_MHz": 0.595, "highest_NQR_line_MHz": 0.311}, "S2": {"Vzz_1e21_V_per_m2": -0.23, "asymmetry": 0.28, "Vzz_axis": "towards a neighbouring Pa", "isotope": "33S", "quadrupole_coupling_size_MHz": 0.386, "highest_NQR_line_MHz": 0.195}}}, "ground_state": {"method": "r²SCAN+rVV10", "program": "dft", "energy_above_hull_meV_per_atom": 9, "magnetic_order": "ferromagnetic", "kind_of_order_is_decided_in_this_method": false}, "notes_on_the_results": {"notes": ["In 10²¹ V/m², Vzz comes out as +11.7 (asymmetry 0.21) at Pa and +20.1 (asymmetry 0.84) at Pu. That isn't given as a value, since the f shell may be partly filled, and this calculation can't be relied on for which of its orbitals are filled.", "By Löwdin's projections, S1's p orbital along the axis of Vzz holds 1.52 electrons, and the two across it 1.52 each on average; S2's p orbital along the axis of Vzz holds 1.51 electrons, and the two across it 1.53 each on average. These counts move charge from anions to cations, so they compare only between sites with like neighbours, and to about 0.03 electron. In our tests an imbalance of under 0.2 electron followed the gradient poorly.", "At Cs1 and Cs2, a coarser mesh of k-points may change the gradient by up to a quarter, or by 0.04 × 10²¹ V/m² where it is small.", "Where the asymmetry is near 1, Vzz's sign and axis say little.", "The remaining notes are on the crystal's structure and ground state.", "The magnetic order is undecided, since the lowest states are too close to rank with confidence.", "The magnetic order is in doubt, since the runs that ranked the orders may have filled the orbitals differently."]}, "run_times": {"this_property": ["r²SCAN+rVV10 single point with electric field gradients, 2 runs (8 atoms, spin-polarised): 1.9 min (800 k-points) and 7.8 min (1,690 k-points) on 16 vCPUs.", "r²SCAN+rVV10 single point (8 atoms, 360 k-points, spin-polarised): 4.0 min on 16 vCPUs (Intel Xeon).", "Together these used 3.7 vCPU-hours."]}}